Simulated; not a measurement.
{"formula": "Sr2EuRhO6", "space_group": "P2_1/c", "property": "relaxed structure and formation energy", "method": {"name": "r²SCAN", "program": "dft", "known_error": "On oxides and halides in our tests, it missed measured formation enthalpies by 0.07 eV per atom and volumes by 1% on average. Its competing phases and elements may have used any of our builds. Put on one zero, their energies agreed within 0.13 meV per atom in nine of ten, but about one magnetic run in fifty ended in another state."}, "notes": ["A learned potential took the relaxation's first steps, and DFT finished it. No distortion of lower symmetry was looked for, except any that an order of spins or orbitals brings, so the crystal may be unstable against one.", "The hull is built from a list of measured and predicted phases of these elements, in the same method. Most of those were relaxed by a learned potential and then loosely by DFT, which in a few left the potential's cell as it was.", "In our tests the cohesive energies of 22 transition metals missed by 0.4 eV per atom on average, and a compound carries its elements' errors in proportion.", "The states at the Fermi level are averaged over about 0.1 eV.", "A label such as O1 counts that element's sites, in the structure's order.", "Our list of phases has no other structure of this formula, so none was compared.", "r²SCAN can make the volume of a compound of divalent Eu 5% too small. It also binds trivalent Eu too weakly, by about 0.6 eV for each Eu atom beyond its usual error, in our test against measurement.", "The calculation leaves out spin–orbit coupling, which is strong on Rh, and can change or remove the moments, and with them the order and any gap.", "r²SCAN can give a metal moments that are too large, or that the real one lacks, and can choose the wrong order."], "caution": "Some of these results are doubtful; see the notes after them.", "values": {"formation_energy_eV_per_atom": -2.359, "energy_above_hull_meV_per_atom": 0, "cohesive_energy_eV_per_atom": 5.18, "band_gap_eV": 0.0, "states_at_fermi_level_per_eV_per_atom": 0.23, "unenhanced_sommerfeld_coefficient_mJ_per_K2_per_mol_of_atoms": 0.55, "density_g_per_cm3": 6.28, "volume_Å3_per_atom": 13.9, "magnetic_order": "ferrimagnetic", "kind_of_order_is_decided_in_this_method": true, "net_moment_μB_per_formula_unit": 4.0, "dimensions_of_bonding": 3, "is_polar": false, "nearest_neighbours_Å": {"Rh–O": 1.94, "Eu–O": 2.24, "Sr–O": 2.52}, "neighbours": {"Sr": "10 O (8 at 2.52 to 2.93 and 2 at 3.31 to 3.34 Å) [2 more O at 3.48 to 3.54 Å]", "Eu": "6 O (2 at 2.24, 2 at 2.25 and 2 at 2.27 Å) [EuO₆ octahedron]", "Rh": "6 O (2 at 1.94 and 4 at 1.97 Å) [RhO₆ octahedron]", "O1": "1 Rh at 1.97 Å, 1 Eu at 2.24 Å and 4 Sr (2 at 2.52 to 2.63 and 2 at 3.31 to 3.34 Å)", "O2": "1 Rh at 1.94 Å, 1 Eu at 2.27 Å and 3 Sr (1 at 2.56, 1 at 2.76 and 1 at 2.93 Å)", "O3": "1 Rh at 1.97 Å, 1 Eu at 2.25 Å and 3 Sr (1 at 2.54, 1 at 2.79 and 1 at 2.86 Å)"}, "shortest_distances_of_other_pairs_Å": {"Sr–Rh": 3.37, "Sr–Eu": 3.39}, "lowest_mixture_of_other_formulas": [{"formula": "Sr2RhO4", "space_group": "I4_1/acd", "share_of_atoms": 0.7, "formation_energy_eV_per_atom": -2.217, "structure_is_from": "the Materials Project"}, {"formula": "EuO2", "space_group": "C2/m", "share_of_atoms": 0.3, "formation_energy_eV_per_atom": -2.653, "structure_is_by_analogy": true}], "energy_above_that_mixture_meV_per_atom": -11}, "structure": {"cell": {"a": 5.807, "b": 5.845, "c": 9.995, "beta": 124.96}, "sites": [["Sr", "4e", 0.2605, 0.0393, 0.752], ["Eu", "2a", 0, 0, 0], ["Rh", "2d", 0.5, 0, 0.5], ["O", "4e", 0.1882, 0.0196, 0.2677], ["O", "4e", 0.2744, 0.6943, 0.0403], ["O", "4e", 0.3492, 0.2276, 0.0419]], "relaxed_in": "r²SCAN", "before_relaxation": {"source": "a guess, made by putting other elements into another crystal's structure, and relaxing or resizing it with learned potentials", "space_group": "P2_1/c", "cell": {"a": 5.788, "b": 5.861, "c": 9.994, "beta": 124.79}, "sites": [["Sr", "4e", 0.2614, 0.0388, 0.7513], ["Eu", "2a", 0, 0, 0], ["Rh", "2d", 0.5, 0, 0.5], ["O", "4e", 0.1924, 0.0198, 0.269], ["O", "4e", 0.271, 0.6961, 0.0396], ["O", "4e", 0.35, 0.2302, 0.0424]]}}, "notes_on_the_results": {"notes": ["Through its 10 O, Sr shares faces with 2 Sr, 2 Eu and 2 Rh, edges with 4 Sr, 2 Eu and 2 Rh, and corners with 8 Sr. Through its 6 O, Eu shares faces with 4 Sr, edges with 4 Sr, and corners with 6 Rh. Through its 6 O, Rh shares faces with 4 Sr, edges with 4 Sr, and corners with 6 Eu.", "The formation energy is relative to fcc Sr (ferromagnetic in r²SCAN, unlike the real metal; the moments lower that metal by about 8 meV per Sr atom), distorted bcc Eu (antiferromagnetic in r²SCAN), fcc Rh and O₂ molecules.", "The relaxed crystal is itself among the listed phases, one built by analogy with a form of Sr₂CeIrO₆.", "Its Eu has a moment of about 6 μB, which marks it as trivalent, or nearly so. The real trivalent ion has no moment in its ground state, since its orbital moment, which is left out here, cancels its spin. r²SCAN also puts its one empty majority-spin 4f level at or just above the Fermi level, which closes any real gap or makes it far too narrow.", "It has no gap, as the valence and conduction bands overlap, by at least 0.29 eV. r²SCAN puts europium's filled 4f states too high, which often closes a gap, and then makes its magnetic order unreliable. In that functional the crystal's electrons nearly fill whole bands, so the real one may well be a semiconductor."]}, "run_times": {"relaxation_and_ground_state": ["The learned potential PET-OMat, first guess at the structure, which DFT may not use (20 atoms): 8 s on 4 vCPUs (Intel Xeon).", "r²SCAN single point (20 atoms, 36 k-points, spin-polarised): 24 s on 4 vCPUs (Intel Xeon).", "r²SCAN single point, 25 runs (spin-polarised): from 15 s (20 atoms, 96 k-points, light settings) to 66 s (40 atoms, 48 k-points, light settings) on 16 vCPUs, summing to 14 min.", "r²SCAN relaxation, 3 runs (20 atoms, spin-polarised): from 53 s (150 k-points, 5 steps) to 1.9 min (336 k-points, 7 steps) on 16 vCPUs (Intel Xeon), summing to 4.4 min.", "r²SCAN single point with band energies, 4 runs (20 atoms, 350 k-points, spin-polarised): from 38 s to 58 s (both of those: bands at 10 k-points) on 16 vCPUs (Intel Xeon), summing to 3.3 min.", "Together these used 5.8 vCPU-hours."]}}